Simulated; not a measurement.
{"series": "Core levels after adsorption of Zr(NEtMe)4 on β-Si₃N₄(0001)", "what_changes": "how the surface is ended", "about": "These values are gathered from the members' own records, and the series may have further members that aren't given here. A pair of members is compared in the methods that have both. The methods disagree on it if two put it in opposite orders, each by more than any stated margin, and it's otherwise too close to tell if one is within that margin. Signs are counted likewise. A percentage is null where the mean size is within the margin. Agreement between methods doesn't show that they're right.", "quantities": [{"quantity": "Zr 3d5/2 binding energy from the clean face's vacuum level, in eV", "methods_and_checks": ["Plane-wave PAW DFT in VASP 6.6.1, as the difference of total energies with and without a core hole, corrected on a surface for the hole's periodic images. Each functional takes the same structure, which r²SCAN+rVV10 in our DFT code relaxed, mostly from a learned potential's proposal. Each element's binding energies are tied to one measured line, so the functionals' agreement on their size shows little, and it's their changes between members that test them. The runs have a frozen core, and on our test molecules r²SCAN's 2p shifts of Al, Si, P and S were on average 6 to 7% larger than all-electron PySCF's, by up to 0.6 eV, and some metals' were off by as large a share or more. A small shift whose initial- and final-state parts nearly cancel can be off by a larger one. A member with unlike atoms of an element gives the sort that its note names. Unless the quantity names an element, that atom can be of another element from one member to the next, as the one that binds comes first. Outside metals each face has its own zero, its vacuum level, so a change of binding energy between faces includes that of their potentials, and spectra wouldn't show it as it stands. Members can differ in their site and coverage, and their own records have the known errors."], "members": [{"member": "bare β-Si₃N₄(0001)", "note": "3d5/2 of Zr in Zr(NEtMe)4, bonded to 4 N, and to 3 N of the surface; its own record has a doubt; its sort is unchecked against measurements", "r²SCAN": 187.11, "HSE06": 187.16, "PBEsol": 186.74}, {"member": "β-Si₃N₄(0001) with 6.0 NH₂ and 6.0 NH per nm²", "note": "3d5/2 of Zr in Zr(NEtMe)4 (which has no bond to the surface), bonded to 4 N; its sort is unchecked against measurements", "r²SCAN": 184.61, "HSE06": 184.61, "PBEsol": 184.3}], "agreement": {"margin": 0.1, "all methods": {"on_each_member's_sign": {"agree": 2, "disagree": 0}, "on_each_pair's_order": {"agree": 1, "disagree": 0}}, "HSE06 against r²SCAN": {"on_each_member's_sign": {"agree": 2, "disagree": 0}, "on_each_pair's_order": {"agree": 1, "disagree": 0}, "mean_difference": 0.025, "mean_absolute_difference_as_percent_of_the_mean_size": 0.0, "mean_absolute_difference_in_changes_between_members_as_percent_of_their_mean_size": 2.0}, "PBEsol against r²SCAN": {"on_each_member's_sign": {"agree": 2, "disagree": 0}, "on_each_pair's_order": {"agree": 1, "disagree": 0}, "mean_difference": -0.34, "mean_absolute_difference_as_percent_of_the_mean_size": 0.2, "mean_absolute_difference_in_changes_between_members_as_percent_of_their_mean_size": 2.4}}}, {"quantity": "shift from free Zr(NEtMe)4's Zr bonded to 4 N, in eV", "methods_and_checks": ["Plane-wave PAW DFT in VASP 6.6.1, as the difference of total energies with and without a core hole, corrected on a surface for the hole's periodic images. Each functional takes the same structure, which r²SCAN+rVV10 in our DFT code relaxed, mostly from a learned potential's proposal. Each element's binding energies are tied to one measured line, so the functionals' agreement on their size shows little, and it's their changes between members that test them. The runs have a frozen core, and on our test molecules r²SCAN's 2p shifts of Al, Si, P and S were on average 6 to 7% larger than all-electron PySCF's, by up to 0.6 eV, and some metals' were off by as large a share or more. A small shift whose initial- and final-state parts nearly cancel can be off by a larger one. A member with unlike atoms of an element gives the sort that its note names. Unless the quantity names an element, that atom can be of another element from one member to the next, as the one that binds comes first. Outside metals each face has its own zero, its vacuum level, so a change of binding energy between faces includes that of their potentials, and spectra wouldn't show it as it stands. Members can differ in their site and coverage, and their own records have the known errors."], "members": [{"member": "bare β-Si₃N₄(0001)", "note": "3d5/2 of Zr in Zr(NEtMe)4, bonded to 4 N, and to 3 N of the surface; counted from free Zr(NEtMe)4's Zr bonded to 4 N; its own record has a doubt; its sort is unchecked against measurements", "r²SCAN": 1.96, "HSE06": 2.01, "PBEsol": 1.87}, {"member": "β-Si₃N₄(0001) with 6.0 NH₂ and 6.0 NH per nm²", "note": "3d5/2 of Zr in Zr(NEtMe)4 (which has no bond to the surface), bonded to 4 N; counted from free Zr(NEtMe)4's Zr bonded to 4 N; its sort is unchecked against measurements", "r²SCAN": -0.54, "HSE06": -0.54, "PBEsol": -0.57}], "agreement": {"margin": 0.1, "all methods": {"on_each_member's_sign": {"agree": 2, "disagree": 0}, "on_each_pair's_order": {"agree": 1, "disagree": 0}}, "HSE06 against r²SCAN": {"on_each_member's_sign": {"agree": 2, "disagree": 0}, "on_each_pair's_order": {"agree": 1, "disagree": 0}, "mean_difference": 0.025, "mean_absolute_difference_as_percent_of_the_mean_size": 2.0, "mean_absolute_difference_in_changes_between_members_as_percent_of_their_mean_size": 2.0}, "PBEsol against r²SCAN": {"on_each_member's_sign": {"agree": 2, "disagree": 0}, "on_each_pair's_order": {"agree": 1, "disagree": 0}, "mean_difference": -0.06, "mean_absolute_difference_as_percent_of_the_mean_size": 4.8, "mean_absolute_difference_in_changes_between_members_as_percent_of_their_mean_size": 2.4}}}, {"quantity": "N 1s binding energy from the clean face's vacuum level, in eV", "methods_and_checks": ["Plane-wave PAW DFT in VASP 6.6.1, as the difference of total energies with and without a core hole, corrected on a surface for the hole's periodic images. Each functional takes the same structure, which r²SCAN+rVV10 in our DFT code relaxed, mostly from a learned potential's proposal. Each element's binding energies are tied to one measured line, so the functionals' agreement on their size shows little, and it's their changes between members that test them. The runs have a frozen core, and on our test molecules r²SCAN's 2p shifts of Al, Si, P and S were on average 6 to 7% larger than all-electron PySCF's, by up to 0.6 eV, and some metals' were off by as large a share or more. A small shift whose initial- and final-state parts nearly cancel can be off by a larger one. A member with unlike atoms of an element gives the sort that its note names. Unless the quantity names an element, that atom can be of another element from one member to the next, as the one that binds comes first. Outside metals each face has its own zero, its vacuum level, so a change of binding energy between faces includes that of their potentials, and spectra wouldn't show it as it stands. Members can differ in their site and coverage, and their own records have the known errors."], "members": [{"member": "bare β-Si₃N₄(0001)", "note": "1s of N in Zr(NEtMe)4, bonded to 2 C and Zr, and to Si of the surface; its own record has a doubt; its sort is unchecked against measurements", "r²SCAN": 404.51, "HSE06": 404.58, "PBEsol": 404.65}, {"member": "β-Si₃N₄(0001) with 6.0 NH₂ and 6.0 NH per nm²", "note": "1s of N in Zr(NEtMe)4 (which has no bond to the surface), bonded to 2 C and Zr; its sort is unchecked against measurements", "r²SCAN": 402.0, "HSE06": 402.04, "PBEsol": 402.16}], "agreement": {"margin": 0.1, "all methods": {"on_each_member's_sign": {"agree": 2, "disagree": 0}, "on_each_pair's_order": {"agree": 1, "disagree": 0}}, "HSE06 against r²SCAN": {"on_each_member's_sign": {"agree": 2, "disagree": 0}, "on_each_pair's_order": {"agree": 1, "disagree": 0}, "mean_difference": 0.055, "mean_absolute_difference_as_percent_of_the_mean_size": 0.0, "mean_absolute_difference_in_changes_between_members_as_percent_of_their_mean_size": 1.2}, "PBEsol against r²SCAN": {"on_each_member's_sign": {"agree": 2, "disagree": 0}, "on_each_pair's_order": {"agree": 1, "disagree": 0}, "mean_difference": 0.15, "mean_absolute_difference_as_percent_of_the_mean_size": 0.0, "mean_absolute_difference_in_changes_between_members_as_percent_of_their_mean_size": 0.8}}}, {"quantity": "shift from free Zr(NEtMe)4's N bonded to 2 C and Zr, in eV", "methods_and_checks": ["Plane-wave PAW DFT in VASP 6.6.1, as the difference of total energies with and without a core hole, corrected on a surface for the hole's periodic images. Each functional takes the same structure, which r²SCAN+rVV10 in our DFT code relaxed, mostly from a learned potential's proposal. Each element's binding energies are tied to one measured line, so the functionals' agreement on their size shows little, and it's their changes between members that test them. The runs have a frozen core, and on our test molecules r²SCAN's 2p shifts of Al, Si, P and S were on average 6 to 7% larger than all-electron PySCF's, by up to 0.6 eV, and some metals' were off by as large a share or more. A small shift whose initial- and final-state parts nearly cancel can be off by a larger one. A member with unlike atoms of an element gives the sort that its note names. Unless the quantity names an element, that atom can be of another element from one member to the next, as the one that binds comes first. Outside metals each face has its own zero, its vacuum level, so a change of binding energy between faces includes that of their potentials, and spectra wouldn't show it as it stands. Members can differ in their site and coverage, and their own records have the known errors."], "members": [{"member": "bare β-Si₃N₄(0001)", "note": "1s of N in Zr(NEtMe)4, bonded to 2 C and Zr, and to Si of the surface; counted from free Zr(NEtMe)4's N bonded to 2 C and Zr; its own record has a doubt; its sort is unchecked against measurements", "r²SCAN": 1.86, "HSE06": 1.9, "PBEsol": 1.82}, {"member": "β-Si₃N₄(0001) with 6.0 NH₂ and 6.0 NH per nm²", "note": "1s of N in Zr(NEtMe)4 (which has no bond to the surface), bonded to 2 C and Zr; counted from free Zr(NEtMe)4's N bonded to 2 C and Zr; its sort is unchecked against measurements", "r²SCAN": -0.65, "HSE06": -0.63, "PBEsol": -0.67}], "agreement": {"margin": 0.1, "all methods": {"on_each_member's_sign": {"agree": 2, "disagree": 0}, "on_each_pair's_order": {"agree": 1, "disagree": 0}}, "HSE06 against r²SCAN": {"on_each_member's_sign": {"agree": 2, "disagree": 0}, "on_each_pair's_order": {"agree": 1, "disagree": 0}, "mean_difference": 0.03, "mean_absolute_difference_as_percent_of_the_mean_size": 2.4, "mean_absolute_difference_in_changes_between_members_as_percent_of_their_mean_size": 0.8}, "PBEsol against r²SCAN": {"on_each_member's_sign": {"agree": 2, "disagree": 0}, "on_each_pair's_order": {"agree": 1, "disagree": 0}, "mean_difference": -0.03, "mean_absolute_difference_as_percent_of_the_mean_size": 2.4, "mean_absolute_difference_in_changes_between_members_as_percent_of_their_mean_size": 0.8}}}, {"quantity": "C 1s binding energy from the clean face's vacuum level, in eV", "methods_and_checks": ["Plane-wave PAW DFT in VASP 6.6.1, as the difference of total energies with and without a core hole, corrected on a surface for the hole's periodic images. Each functional takes the same structure, which r²SCAN+rVV10 in our DFT code relaxed, mostly from a learned potential's proposal. Each element's binding energies are tied to one measured line, so the functionals' agreement on their size shows little, and it's their changes between members that test them. The runs have a frozen core, and on our test molecules r²SCAN's 2p shifts of Al, Si, P and S were on average 6 to 7% larger than all-electron PySCF's, by up to 0.6 eV, and some metals' were off by as large a share or more. A small shift whose initial- and final-state parts nearly cancel can be off by a larger one. A member with unlike atoms of an element gives the sort that its note names. Unless the quantity names an element, that atom can be of another element from one member to the next, as the one that binds comes first. Outside metals each face has its own zero, its vacuum level, so a change of binding energy between faces includes that of their potentials, and spectra wouldn't show it as it stands. Members can differ in their site and coverage, and their own records have the known errors."], "members": [{"member": "bare β-Si₃N₄(0001)", "note": "1s of C in Zr(NEtMe)4, bonded to 3 H and N; the mean of 1 at 290.46 and 3 at 291.20 in r²SCAN; its own record has a doubt; its sort is unchecked against measurements", "r²SCAN": 291.02, "HSE06": 291.02, "PBEsol": 291.0}, {"member": "β-Si₃N₄(0001) with 6.0 NH₂ and 6.0 NH per nm²", "note": "1s of C in Zr(NEtMe)4 (which has no bond to the surface), bonded to 3 H and N; its sort is unchecked against measurements", "r²SCAN": 289.67, "HSE06": 289.69, "PBEsol": 289.6}], "agreement": {"margin": 0.1, "all methods": {"on_each_member's_sign": {"agree": 2, "disagree": 0}, "on_each_pair's_order": {"agree": 1, "disagree": 0}}, "HSE06 against r²SCAN": {"on_each_member's_sign": {"agree": 2, "disagree": 0}, "on_each_pair's_order": {"agree": 1, "disagree": 0}, "mean_difference": 0.01, "mean_absolute_difference_as_percent_of_the_mean_size": 0.0, "mean_absolute_difference_in_changes_between_members_as_percent_of_their_mean_size": 1.5}, "PBEsol against r²SCAN": {"on_each_member's_sign": {"agree": 2, "disagree": 0}, "on_each_pair's_order": {"agree": 1, "disagree": 0}, "mean_difference": -0.045, "mean_absolute_difference_as_percent_of_the_mean_size": 0.0, "mean_absolute_difference_in_changes_between_members_as_percent_of_their_mean_size": 3.7}}}, {"quantity": "shift from free Zr(NEtMe)4's C bonded to 3 H and N, in eV", "methods_and_checks": ["Plane-wave PAW DFT in VASP 6.6.1, as the difference of total energies with and without a core hole, corrected on a surface for the hole's periodic images. Each functional takes the same structure, which r²SCAN+rVV10 in our DFT code relaxed, mostly from a learned potential's proposal. Each element's binding energies are tied to one measured line, so the functionals' agreement on their size shows little, and it's their changes between members that test them. The runs have a frozen core, and on our test molecules r²SCAN's 2p shifts of Al, Si, P and S were on average 6 to 7% larger than all-electron PySCF's, by up to 0.6 eV, and some metals' were off by as large a share or more. A small shift whose initial- and final-state parts nearly cancel can be off by a larger one. A member with unlike atoms of an element gives the sort that its note names. Unless the quantity names an element, that atom can be of another element from one member to the next, as the one that binds comes first. Outside metals each face has its own zero, its vacuum level, so a change of binding energy between faces includes that of their potentials, and spectra wouldn't show it as it stands. Members can differ in their site and coverage, and their own records have the known errors."], "members": [{"member": "bare β-Si₃N₄(0001)", "note": "1s of C in Zr(NEtMe)4, bonded to 3 H and N; the mean of 1 at -0.32 and 3 at 0.43 in r²SCAN; counted from free Zr(NEtMe)4's C bonded to 3 H and N (the mean of 4 such atoms, at 290.77 eV in r²SCAN, which lie from 290.72 to 290.89); its own record has a doubt; its sort is unchecked against measurements", "r²SCAN": 0.24, "HSE06": 0.22, "PBEsol": 0.26}, {"member": "β-Si₃N₄(0001) with 6.0 NH₂ and 6.0 NH per nm²", "note": "1s of C in Zr(NEtMe)4 (which has no bond to the surface), bonded to 3 H and N; counted from free Zr(NEtMe)4's C bonded to 3 H and N (the mean of 4 such atoms, at 290.77 eV in r²SCAN, which lie from 290.72 to 290.89); its sort is unchecked against measurements", "r²SCAN": -1.11, "HSE06": -1.11, "PBEsol": -1.15}], "agreement": {"margin": 0.1, "all methods": {"on_each_member's_sign": {"agree": 2, "disagree": 0}, "on_each_pair's_order": {"agree": 1, "disagree": 0}}, "HSE06 against r²SCAN": {"on_each_member's_sign": {"agree": 2, "disagree": 0}, "on_each_pair's_order": {"agree": 1, "disagree": 0}, "mean_difference": -0.01, "mean_absolute_difference_as_percent_of_the_mean_size": 1.5, "mean_absolute_difference_in_changes_between_members_as_percent_of_their_mean_size": 1.5}, "PBEsol against r²SCAN": {"on_each_member's_sign": {"agree": 2, "disagree": 0}, "on_each_pair's_order": {"agree": 1, "disagree": 0}, "mean_difference": -0.01, "mean_absolute_difference_as_percent_of_the_mean_size": 4.4, "mean_absolute_difference_in_changes_between_members_as_percent_of_their_mean_size": 4.4}}}, {"quantity": "shift from free Zr(NEtMe)4's C bonded to 2 H, N and C, in eV", "methods_and_checks": ["Plane-wave PAW DFT in VASP 6.6.1, as the difference of total energies with and without a core hole, corrected on a surface for the hole's periodic images. Each functional takes the same structure, which r²SCAN+rVV10 in our DFT code relaxed, mostly from a learned potential's proposal. Each element's binding energies are tied to one measured line, so the functionals' agreement on their size shows little, and it's their changes between members that test them. The runs have a frozen core, and on our test molecules r²SCAN's 2p shifts of Al, Si, P and S were on average 6 to 7% larger than all-electron PySCF's, by up to 0.6 eV, and some metals' were off by as large a share or more. A small shift whose initial- and final-state parts nearly cancel can be off by a larger one. A member with unlike atoms of an element gives the sort that its note names. Unless the quantity names an element, that atom can be of another element from one member to the next, as the one that binds comes first. Outside metals each face has its own zero, its vacuum level, so a change of binding energy between faces includes that of their potentials, and spectra wouldn't show it as it stands. Members can differ in their site and coverage, and their own records have the known errors."], "members": [{"member": "bare β-Si₃N₄(0001)", "note": "1s of C in Zr(NEtMe)4, bonded to 2 H, N and C; the mean of 1 at -0.15 and 3 at 0.57 in r²SCAN; counted from free Zr(NEtMe)4's C bonded to 2 H, N and C; its own record has a doubt; its sort is unchecked against measurements", "r²SCAN": 0.39, "HSE06": 0.38, "PBEsol": 0.4}, {"member": "β-Si₃N₄(0001) with 6.0 NH₂ and 6.0 NH per nm²", "note": "1s of C in Zr(NEtMe)4 (which has no bond to the surface), bonded to 2 H, N and C; counted from free Zr(NEtMe)4's C bonded to 2 H, N and C; its sort is unchecked against measurements", "r²SCAN": -0.59, "HSE06": -0.59, "PBEsol": -0.62}], "agreement": {"margin": 0.1, "all methods": {"on_each_member's_sign": {"agree": 2, "disagree": 0}, "on_each_pair's_order": {"agree": 1, "disagree": 0}}, "HSE06 against r²SCAN": {"on_each_member's_sign": {"agree": 2, "disagree": 0}, "on_each_pair's_order": {"agree": 1, "disagree": 0}, "mean_difference": -0.005, "mean_absolute_difference_as_percent_of_the_mean_size": 1.0, "mean_absolute_difference_in_changes_between_members_as_percent_of_their_mean_size": 1.0}, "PBEsol against r²SCAN": {"on_each_member's_sign": {"agree": 2, "disagree": 0}, "on_each_pair's_order": {"agree": 1, "disagree": 0}, "mean_difference": -0.01, "mean_absolute_difference_as_percent_of_the_mean_size": 4.1, "mean_absolute_difference_in_changes_between_members_as_percent_of_their_mean_size": 4.1}}}, {"quantity": "shift from free Zr(NEtMe)4's C bonded to 3 H and C, in eV", "methods_and_checks": ["Plane-wave PAW DFT in VASP 6.6.1, as the difference of total energies with and without a core hole, corrected on a surface for the hole's periodic images. Each functional takes the same structure, which r²SCAN+rVV10 in our DFT code relaxed, mostly from a learned potential's proposal. Each element's binding energies are tied to one measured line, so the functionals' agreement on their size shows little, and it's their changes between members that test them. The runs have a frozen core, and on our test molecules r²SCAN's 2p shifts of Al, Si, P and S were on average 6 to 7% larger than all-electron PySCF's, by up to 0.6 eV, and some metals' were off by as large a share or more. A small shift whose initial- and final-state parts nearly cancel can be off by a larger one. A member with unlike atoms of an element gives the sort that its note names. Unless the quantity names an element, that atom can be of another element from one member to the next, as the one that binds comes first. Outside metals each face has its own zero, its vacuum level, so a change of binding energy between faces includes that of their potentials, and spectra wouldn't show it as it stands. Members can differ in their site and coverage, and their own records have the known errors."], "members": [{"member": "bare β-Si₃N₄(0001)", "note": "1s of C in Zr(NEtMe)4, bonded to 3 H and C; counted from free Zr(NEtMe)4's C bonded to 3 H and C; its own record has a doubt; its sort is unchecked against measurements", "r²SCAN": 0.37, "HSE06": 0.36, "PBEsol": 0.36}, {"member": "β-Si₃N₄(0001) with 6.0 NH₂ and 6.0 NH per nm²", "note": "1s of C in Zr(NEtMe)4 (which has no bond to the surface), bonded to 3 H and C; counted from free Zr(NEtMe)4's C bonded to 3 H and C; its sort is unchecked against measurements", "r²SCAN": -0.81, "HSE06": -0.8, "PBEsol": -0.83}], "agreement": {"margin": 0.1, "all methods": {"on_each_member's_sign": {"agree": 2, "disagree": 0}, "on_each_pair's_order": {"agree": 1, "disagree": 0}}, "HSE06 against r²SCAN": {"on_each_member's_sign": {"agree": 2, "disagree": 0}, "on_each_pair's_order": {"agree": 1, "disagree": 0}, "mean_difference": 0.0, "mean_absolute_difference_as_percent_of_the_mean_size": 1.7, "mean_absolute_difference_in_changes_between_members_as_percent_of_their_mean_size": 1.7}, "PBEsol against r²SCAN": {"on_each_member's_sign": {"agree": 2, "disagree": 0}, "on_each_pair's_order": {"agree": 1, "disagree": 0}, "mean_difference": -0.015, "mean_absolute_difference_as_percent_of_the_mean_size": 2.5, "mean_absolute_difference_in_changes_between_members_as_percent_of_their_mean_size": 0.8}}}]}